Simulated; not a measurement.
{"molecule": "GeH3(tBu)", "what": "The cross section and rate for the ionisation of (tert-butyl)germane by electrons, with its polarisability, in the gas", "formula": "C4H12Ge", "ligands": {"tBu": "tert-butyl"}, "about": "Each species is calculated as one molecule in vacuum, in its lowest form found. Molecules are chosen to fill series, and some have never been made.", "series": ["The ions of MH3(tBu), in the gas", "The ions of Ge(tBu)X3, in the gas", "The ions of GeH3X, in the gas"], "method": {"structure": "The lowest form found of the neutral, a singlet, from starts that the learned potential OrbMol-v2 proposed. It was relaxed in ωB97X-D3(BJ), in PySCF.", "cross_section": "The binary-encounter-Bethe (BEB) model of Kim and Rudd (Phys. Rev. A 50, 3954), a formula with no fitted constant, on the binding and kinetic energies of Hartree–Fock orbitals from PySCF 2.15.1. Those are in def2-TZVP. The level with the largest share (98%) of the orbital that ωB97X-D3(BJ)'s ion lacks is moved to ωB97M-V's vertical ionisation energy, as is any that lies above that, and the others keep Hartree–Fock's energies, which are often too deep. The rates depend strongly on those levels, so they're rougher than the peak. It's the total over all the ions that a collision gives, but leaves out excitation followed by autoionisation. Orbitals of like energies are listed together. Atoms beyond Ne have that basis uncontracted, and SBKJC core potentials, after Huo and Kim (Chem. Phys. Lett. 319, 576). Ionisation from those cores is left out.", "on_G₀W₀'s_levels": "The same sum, on ωB97X-D3(BJ)'s orbitals in that basis, with their binding energies from PySCF's G₀W₀ (density-fitted, by analytic continuation), and with no level moved. Each estimates a band of the photoelectron spectrum, without spin–orbit coupling, though beyond about 20 eV a real band often breaks up into satellites. Levels that DFT puts deeper than 40 eV only keep DFT's energies, and are marked so. A level's make-up is Löwdin's, in the free atoms' orbitals.", "dipole_and_polarisability": "ωB97M-V without its VV10 term, in PySCF, with all electrons in x2c-TZVPPall and diffuse functions. The polarisability is the electronic part alone, from the dipole in small static fields."}, "checks_against_measurements": ["On 13 measured peak cross sections of main-group molecules (etchants, CO2 and halides of Si, Ga, Ge and Sn), BEB on Hartree–Fock's levels is off by a mean of 1.54 Å² (20.6%), and it misses the limits that were set beforehand (20% in values, 50% in their differences, and 85% of those with the right sign). Its mean signed error is -9.8%, and its largest is 3.71 Å². Its differences between related molecules are 38% off, and 10 of the 11 that are clearly not zero have the right sign. On those 13, BEB on G₀W₀'s levels is off by 22.7%, and misses the limits too. On 7 more (alcohols, oxides of nitrogen and C2H2), which are too few to judge, the two are off by 12.5% and 20.6%, or 16.1% and 19.5% with a rough value for SiMe4.", "The rates, and the cross sections away from the peak, aren't checked.", "On 240 measured photoelectron bands up to 20 eV, of 50 small closed-shell molecules with no metal (matched in order), G₀W₀ is off by a mean of 0.24 eV (1.6%) and at most 1.0 eV, which passes the limit of 3% that was set beforehand. On 58 measured first bands of closed shells, many with heavy atoms, G₀W₀ is off by a mean of 0.15 eV (1.3%) and at most 0.5 eV, which passes the limit of 3% that was set beforehand. Radicals' aren't checked.", "On 16 measured polarisabilities (of hydrides, halides, three metallocenes and OsO4), ωB97M-V is off by a mean of 0.31 Å³ (3.6%), which passes the limit of 6% that was set beforehand, as do its trends. It had no case like this one, so this counts as unchecked."], "vertical_ionisation_energy_eV": {"ωB97M-V": 9.69, "PBE0-D3(BJ)": 9.53, "r²SCAN-D4": 9.41, "B2GP-PLYP-D3(BJ)": 9.71, "CCSD(T)": 9.84}, "Hartree–Fock_orbitals_[binding_eV,kinetic_eV,electrons]": [[10.5, 27.2, 2, "moved to the ionisation energy"], [12.4, 17.2, 4], [12.9, 31.8, 4], [14.0, 28.3, 2], [14.7, 26.1, 4], [16.3, 25.5, 4], [16.4, 21.5, 2], [19.1, 22.9, 2], [21.2, 23.4, 2], [25.4, 34.6, 4], [29.5, 33.8, 2], [305.4, 435.9, 8]], "BEB_cross_section_Å²": {"10 eV": 0.0467, "12 eV": 0.368, "15 eV": 1.77, "20 eV": 5.26, "30 eV": 10.4, "50 eV": 14.4, "70 eV": 15.1, "100 eV": 14.5, "200 eV": 11.2, "500 eV": 6.45, "1000 eV": 3.88}, "its_peak": {"eV": 70, "Å²": 15.1}, "BEB_rate_coefficient_for_Maxwellian_electrons_m³_per_s": {"kT = 2 eV": {"value": 2.9e-16, "with_the_methods'_highest_and_lowest_ionisation_energies": [2.7e-16, 3.2e-16]}, "kT = 3 eV": {"value": 2.6e-15, "with_the_methods'_highest_and_lowest_ionisation_energies": [2.5e-15, 2.7e-15]}, "kT = 5 eV": {"value": 1.8e-14, "with_the_methods'_highest_and_lowest_ionisation_energies": [1.8e-14, 1.9e-14]}, "kT = 10 eV": {"value": 1e-13, "with_the_methods'_highest_and_lowest_ionisation_energies": [1e-13, 1e-13]}}, "on_G₀W₀'s_levels": {"G₀W₀_levels_[binding_eV,kinetic_eV,electrons,make-up]": [[10.0, 27.7, 2, "49% C 2p, 25% H 1s"], [11.8, 19.4, 4, "50% H 1s, 30% Ge 4p"], [12.1, 30.9, 4, "61% C 2p, 31% H 1s"], [13.3, 29.0, 2, "57% C 2p, 42% H 1s"], [13.9, 26.3, 4, "58% C 2p, 37% H 1s"], [15.2, 26.0, 4, "67% C 2p, 27% H 1s"], [15.3, 22.0, 2, "51% C 2p, 33% H 1s"], [17.4, 27.7, 2, "33% C 2p, 33% H 1s"], [19.1, 19.5, 2, "30% Ge 4s, 27% H 1s"], [22.4, 35.4, 4, "48% C 2s, 33% H 1s"], [25.4, 34.4, 2, "64% C 2s"], [279.5, 435.5, 8, "99% C 1s", "DFT's"]], "BEB_cross_section_Å²": {"10 eV": 0.000821, "12 eV": 0.336, "15 eV": 2.19, "20 eV": 6.2, "30 eV": 11.8, "50 eV": 15.9, "70 eV": 16.6, "100 eV": 15.8, "200 eV": 12.2, "500 eV": 6.95, "1000 eV": 4.16}, "its_peak": {"eV": 68, "Å²": 16.6}, "BEB_rate_coefficient_for_Maxwellian_electrons_m³_per_s": {"kT = 2 eV": 3.2e-16, "kT = 3 eV": 3e-15, "kT = 5 eV": 2.1e-14, "kT = 10 eV": 1.2e-13}, "agreement": "Its first level, at 9.99 eV, is 3% above ωB97M-V's vertical ionisation energy. Its peak is 10% above that on Hartree–Fock's levels, and its rate at kT = 3 eV is 17% above theirs."}, "in_ωB97M-V": {"dipole_moment_D": 0.81, "mean_polarisability_Å³": 12.6}, "atoms_in_ωB97X-D3(BJ)_Å": "Ge 0.000 0.000 0.000; H -0.698 -0.809 -1.111; H 0.416 1.368 -0.574; H 1.269 -0.756 0.440; C -0.485 1.051 2.612; C -1.212 0.243 1.529; C -2.460 0.998 1.055; C -1.604 -1.137 2.073; H 0.422 0.533 2.965; H -1.143 1.204 3.487; H -0.185 2.045 2.244; H -2.204 1.991 0.651; H -3.162 1.150 1.895; H -2.996 0.442 0.269; H -2.287 -1.033 2.935; H -2.121 -1.742 1.310; H -0.722 -1.705 2.413", "run_times": ["ωB97X-D3(BJ) relaxations of a neutral species, with its vibrations, and its single points in four functionals and with spin–orbit coupling, and its ions at that structure, its Hartree–Fock orbitals and its dipole in small fields, in PySCF (17 atoms): 413 s on 8 vCPUs (Intel Xeon).", "ωB97X-D3(BJ) single points of a neutral and its cation, with the neutral's Hartree–Fock orbitals and G0W0 levels, in PySCF (17 atoms): 90 s on 4 vCPUs (Intel Xeon)."]}